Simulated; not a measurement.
{"formula": "Mg2BiH", "space_group": "Pnma", "property": "orbital make-up of the electronic states", "method": {"name": "r²SCAN, with Löwdin's projections of the states", "program": "our DFT code", "known_error": "In our tests on 61 crystals, our DFT code and VASP agreed within 0.05 eV on a centre and 1 point on a share nine times in ten, but another choice of orbitals often changes a share by 10 to 60% of itself, and typically moves a centre by 0.1 eV, or by 0.3 for an early metal's d and 0.7 for a metal's p."}, "notes": ["Our DFT code projects the states on free atoms' orbitals, made orthogonal by Löwdin's method, and our own script averages over energy, so counts and shares are approximate.", "A shell's centre is the mean energy of the middle 80% of its filled states, over all its element's atoms, and its marks are the means around their 10% and 90% points. Its count includes its share of the bonds, so a formally empty shell has one too.", "Energies are from the valence-band top, and states are counted down to −12 eV, or −17 for Bi 6s and Bi 6p. A shell may have gaps between its marks, so its centre is a mean and needn't be a level. Weight in a distant band can pull a mark far out, and the centre too.", "The shares of the highest filled and the lowest empty state are means over any states that are degenerate with them. Those within 0.3 eV can differ, since a flatter band nearby can outweigh that state.", "These states are calculated without spin–orbit coupling, which would split Bi 6p.", "The remaining notes are on the crystal's structure and ground state.", "Without spin–orbit coupling, the gap in r²SCAN of a compound of Pb, Bi or Po can be far wider than the real one, as it is in PbTe and Bi₂Te₃.", "With spin–orbit coupling a gap in r²SCAN is usually too narrow, so it needn't be nearer the real one than the gap without."], "caution": "Some of these results are doubtful; see the notes after them.", "values": {"filled_shells": {"Bi 6s": {"electrons_per_atom": 1.9, "centre_eV": -10.64, "lower_mark_eV": -11.1, "upper_mark_eV": -8.4}, "Bi 6p": {"electrons_per_atom": 4.9, "centre_eV": -2.01, "lower_mark_eV": -4.1, "upper_mark_eV": -0.6}, "H 1s": {"electrons_per_atom": 1.7, "centre_eV": -5.03, "lower_mark_eV": -6.4, "upper_mark_eV": -1.7}}, "shares_within_0.3_eV_of_the_valence_band_top_percent": {"Bi 6p": 92, "H 1s": 1, "the rest": 7}, "shares_within_0.3_eV_of_the_conduction_band_bottom_percent": {"Bi 6p": 14, "Bi 6s": 4, "H 1s": 2, "the rest": 81}, "shares_of_the_highest_filled_state_percent": {"Bi 6p": 96, "the rest": 4}, "shares_of_the_lowest_empty_state_percent": {"Bi 6p": 19, "Bi 6s": 1, "H 1s": 1, "the rest": 79}}, "structure": {"cell": {"a": 8.346, "b": 5.829, "c": 6.607}, "sites": [["Mg", "4a", 0, 0, 0], ["Mg", "4c", 0.1067, 0.25, 0.4411], ["Bi", "4c", 0.3036, 0.25, 0.8284], ["H", "4c", 0.4894, 0.25, 0.3171]], "relaxed_in": "r²SCAN", "starting_structure": "a calculated one from the Alexandria database"}, "ground_state": {"method": "r²SCAN", "program": "our DFT code", "energy_above_hull_meV_per_atom": 30, "magnetic_order": "none"}, "notes_on_the_results": {"notes": ["The rest of the states lies in shells that aren't named, such as most elements' outer s, or in no orbital, as between the atoms. At the conduction-band bottom it is so large that the named shells are a poor description. Most metals' empty p shells aren't projected on, so their neighbours' counts and shares take in part of that weight."]}, "run_times": {"this_property": ["Our DFT code, r²SCAN single point with density of states (16 atoms, 60 k-points, 630-point k-mesh for the density of states): 26 s on 16 vCPUs (Intel Xeon)."]}}